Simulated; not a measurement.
{"material": "amorphous SiO₂/largely crystalline HfO₂ with an oxide layer of 50% Ag and 50% Mg", "family": "dipole layers between amorphous silica and largely crystalline hafnia", "design": {"dopant": "Mg", "codopant": "Ag", "share": 50}, "added_cations_1e14_per_cm2": {"Ag": 3.63, "Mg": 3.63}, "method": "Learned potentials made this structure. NEP89 quenched the two films, and PET-MAD relaxed them, and then, with every mass set to 25 u, melted the middle of the stack at 5000 K, held it at 3200 K for 4.5 ps, cooled it to 1400 K in 9 ps and then to 100 K, and relaxed it. r²SCAN at 500 eV (PAW, Γ point, dipole correction) then relaxed it for up to 12 steps, towards 0.12 eV/Å. Atoms tagged 0 stayed where the potentials put them, and those tagged 2 moved as one body. The undoped stacks' and crystalline oxides' values were calculated beforehand in the DFT code, with the same PAW files. A threshold shift is the vacuum step of a blank, which is the same stack with a layer of HfO₂, less this stack's.", "check_against_measurements": "This method missed its check: for six elements, differences between mean shifts were 0.32 V off, where 0.25 was allowed and predicting no change gives 0.44. That supports a large change's direction, and not its size. The other quantities are unchecked. No measured shift was compared for Ag.", "limits": "There is no silicon channel, gate metal or fixed charge, and the layer was put at the interface by hand. The potentials have no explicit long-range electrostatics. PET-MAD's energies favour large dipoles more than r²SCAN's do, so it probably exaggerates differences between layers. The slab's free faces can set its gap. The melt's height is fixed by an assumed volume for each oxide, which the added thickness mostly repeats.", "note": "This is one small glass. Its step scatters from glass to glass by 0.6 to 1.2 V, depending on the layer, so only the mean of many is a prediction. A state's shares are as the DFT code divides it among the atoms, and another division would give other shares.", "zero_of_the_shifts": "The blank only adds HfO₂ to HfO₂, which should shift nothing, yet its vacuum step lies 0.26 ± 0.05 V from that of the stack with no layer, for an unknown cause. So the zero of these shifts is unsure by about that much, and those from the blank were mostly more negative than the measured ones.", "threshold_shift_of_all_cells_V": {"mean": -0.776, "standard_error": 0.081, "cells": 123, "mean_from_the_stack_with_no_layer": -0.506}, "r2SCAN": {"vacuum_step_hafnia_less_silica_eV": 0.995, "slab_gap_eV": 1.885, "highest_filled_state_shares": {"O": 0.45, "Si": 0.0, "Hf": 0.03, "Ag": 0.51, "Mg": 0.0}, "lowest_empty_state_shares": {"O": 0.47, "Si": 0.07, "Hf": 0.0, "Ag": 0.45, "Mg": 0.01}, "threshold_shift_V": -2.891, "largest_force_left_eV_per_angstrom": 0.084, "dopants": {"Ag": {"effective_coordination_number": 3.92, "oxygen_bond_angstrom": 2.456, "share_of_its_oxygens_on_Si": 0.72, "share_of_its_oxygens_on_Hf": 0.28}, "Mg": {"effective_coordination_number": 4.3, "oxygen_bond_angstrom": 2.043, "share_of_its_oxygens_on_Si": 0.6, "share_of_its_oxygens_on_Hf": 0.6}}, "Si_O_Si_bridges": 42, "oxygens_on_one_Si": 12, "O_O_bonds": 0}, "structure_from_the_learned_potentials": {"cell_angstrom": [10.5, 10.5, 28.0], "elements": "O O O O Si Si O Si Si Si Si O O Si O O O O Si O O O Si O O O Si Si O Si Si Si Si O O O O Si O O O Si O Si O O O O Si O O O O O O Si Si O Si O O O O O Si O O O O Si O O Hf O O O O O O O O O O O O O O Hf O Hf O Hf O O Hf O O O O O Hf Hf O Hf O O O O O Hf O Hf Hf Hf O Hf O Hf O Hf O O O O O O Hf Hf Hf O Hf O O O Hf Hf Hf O O O O Hf Hf O O Ag Mg O O O Mg O Mg Ag Ag O Mg Ag", "tags": "11100110101111110100100100100100010101110111101110000011010011101010010111211112112221122211221212112121222222211222121212121112221211212112111211111111111111", "positions_angstrom": [[1.343, 3.124, 10.218], [1.458, 4.436, 13.503], [2.364, 6.857, 12.879], [1.158, 9.436, 7.13], [10.282, 9.322, 7.936], [6.676, 8.53, 13.51], [7.124, 2.583, 12.642], [3.871, 9.848, 6.444], [1.347, 5.995, 13.898], [7.702, 5.45, 6.396], [3.818, 0.202, 9.313], [3.949, 6.658, 10.666], [1.334, 5.794, 10.795], [0.899, 3.102, 14.336], [6.51, 9.56, 12.251], [9.672, 0.17, 14.073], [6.388, 6.367, 6.196], [8.079, 7.675, 13.3], [8.786, 3.986, 8.789], [4.925, 8.612, 6.274], [10.149, 4.785, 9.111], [4.45, 1.598, 8.766], [5.206, 7.167, 6.957], [0.613, 10.16, 11.964], [5.641, 7.363, 8.522], [8.546, 9.056, 5.356], [2.467, 6.877, 11.246], [4.771, 2.083, 7.252], [7.656, 3.997, 5.661], [1.18, 4.599, 9.687], [1.164, 9.407, 5.518], [3.706, 4.853, 7.852], [9.131, 0.048, 5.759], [4.869, 4.918, 8.996], [3.899, 6.18, 6.917], [8.183, 3.369, 10.178], [9.299, 10.493, 7.389], [10.426, 0.847, 12.841], [7.182, 0.946, 10.565], [6.48, 6.154, 10.819], [9.624, 7.906, 7.476], [1.299, 9.729, 10.603], [2.004, 8.313, 10.698], [7.983, 2.161, 11.287], [4.949, 9.941, 10.176], [0.422, 7.996, 5.11], [2.401, 0.331, 10.119], [9.877, 3.219, 14.697], [5.296, 6.314, 9.766], [3.931, 3.467, 7.02], [6.352, 2.299, 7.12], [4.395, 0.877, 6.209], [0.125, 0.099, 5.052], [2.744, 9.601, 5.259], [6.858, 9.447, 14.838], [5.425, 2.516, 12.933], [9.46, 7.758, 5.84], [10.281, 6.422, 13.817], [7.792, 2.586, 6.466], [8.871, 6.288, 5.62], [5.456, 7.441, 13.474], [9.419, 1.643, 11.792], [2.135, 6.345, 15.277], [8.246, 1.367, 5.477], [5.921, 0.154, 11.25], [8.867, 2.793, 7.678], [4.938, 2.007, 14.355], [2.251, 5.004, 8.551], [7.91, 5.144, 8.001], [8.665, 6.381, 14.187], [3.472, 9.816, 8.032], [0.061, 9.586, 9.502], [1.901, 2.601, 17.577], [5.422, 6.657, 16.011], [1.517, 9.593, 22.945], [9.206, 8.941, 16.897], [0.416, 2.53, 18.997], [8.938, 1.111, 17.22], [5.738, 2.716, 18.841], [6.759, 6.095, 22.947], [7.344, 1.569, 15.445], [3.421, 4.328, 17.191], [1.831, 7.842, 21.128], [9.574, 9.598, 22.895], [9.571, 6.102, 22.902], [8.372, 6.484, 15.75], [1.975, 2.912, 15.52], [5.612, 0.845, 22.516], [4.362, 4.352, 20.935], [8.204, 6.098, 21.426], [8.422, 9.664, 19.356], [3.987, 7.633, 15.121], [4.361, 0.845, 20.93], [7.087, 4.347, 21.132], [6.875, 5.551, 16.783], [7.086, 0.846, 21.131], [3.085, 5.895, 19.252], [4.317, 6.105, 22.893], [8.816, 6.134, 19.104], [1.165, 0.635, 17.415], [5.615, 4.346, 22.519], [4.565, 1.013, 18.721], [7.085, 7.847, 21.134], [4.561, 4.388, 18.888], [1.834, 0.845, 21.128], [9.614, 0.846, 20.941], [9.573, 2.596, 22.896], [6.76, 9.597, 22.948], [1.832, 4.349, 21.122], [2.949, 9.594, 21.412], [4.318, 9.598, 22.885], [9.943, 0.741, 18.887], [1.907, 9.31, 17.862], [0.369, 0.844, 22.522], [9.613, 4.349, 20.942], [5.611, 7.846, 22.52], [3.337, 9.814, 19.13], [0.37, 4.345, 22.523], [0.818, 7.46, 17.916], [0.367, 7.844, 22.526], [3.192, 7.852, 17.06], [1.516, 6.091, 22.946], [3.697, 1.563, 17.013], [1.516, 2.598, 22.939], [5.995, 5.712, 18.567], [3.158, 2.621, 19.28], [7.232, 2.284, 17.432], [2.952, 6.096, 21.414], [8.202, 9.597, 21.424], [4.319, 2.597, 22.884], [9.615, 4.202, 18.777], [6.76, 2.596, 22.943], [4.078, 9.498, 15.087], [0.484, 9.497, 19.258], [8.204, 2.596, 21.422], [9.501, 8.066, 18.707], [2.951, 2.598, 21.41], [6.063, 0.474, 17.515], [8.401, 2.517, 19.293], [9.614, 7.843, 20.942], [0.775, 4.564, 17.633], [2.163, 6.038, 17.456], [8.539, 10.354, 15.667], [4.361, 7.845, 20.932], [4.923, 4.011, 12.617], [5.066, 7.846, 18.74], [8.001, 3.232, 14.498], [6.052, 3.793, 16.261], [7.788, 5.116, 13.613], [4.992, 1.338, 11.873], [5.388, 0.379, 15.514], [8.352, 4.056, 17.23], [4.146, 3.118, 15.754], [0.108, 1.611, 9.239], [8.678, 6.42, 10.912], [1.107, 1.873, 13.242], [6.059, 5.639, 12.687], [2.928, 3.23, 11.766]]}, "structure_after_r2SCAN": {"cell_angstrom": [10.5, 10.5, 28.0], "elements": "O O O O Si Si O Si Si Si Si O O Si O O O O Si O O O Si O O O Si Si O Si Si Si Si O O O O Si O O O Si O Si O O O O Si O O O O O O Si Si O Si O O O O O Si O O O O Si O O Hf O O O O O O O O O O O O O O Hf O Hf O Hf O O Hf O O O O O Hf Hf O Hf O O O O O Hf O Hf Hf Hf O Hf O Hf O Hf O O O O O O Hf Hf Hf O Hf O O O Hf Hf Hf O O O O Hf Hf O O Ag Mg O O O Mg O Mg Ag Ag O Mg Ag", "tags": "11100110101111110100100100100100010101110111101110000011010011101010010111211112112221122211221212112121222222211222121212121112221211212112111211111111111111", "positions_angstrom": [[1.382, 3.176, 10.283], [1.593, 4.55, 13.449], [2.437, 6.961, 12.804], [1.158, 9.436, 7.13], [10.282, 9.322, 7.936], [6.817, 8.638, 13.498], [7.207, 2.654, 12.632], [3.871, 9.848, 6.444], [1.479, 6.107, 13.867], [7.702, 5.45, 6.396], [3.846, 0.198, 9.315], [3.959, 6.666, 10.609], [1.327, 5.865, 10.754], [1.018, 3.217, 14.28], [6.598, 9.674, 12.253], [9.826, 0.282, 14.087], [6.388, 6.367, 6.196], [8.228, 7.809, 13.208], [8.786, 3.986, 8.789], [4.925, 8.612, 6.274], [10.175, 4.749, 9.067], [4.45, 1.598, 8.766], [5.206, 7.167, 6.957], [0.683, 10.223, 11.954], [5.641, 7.363, 8.522], [8.546, 9.056, 5.356], [2.486, 6.929, 11.184], [4.771, 2.083, 7.252], [7.656, 3.997, 5.661], [1.183, 4.629, 9.696], [1.164, 9.407, 5.518], [3.706, 4.853, 7.852], [9.131, 0.048, 5.759], [4.886, 4.912, 8.976], [3.899, 6.18, 6.917], [8.219, 3.412, 10.195], [9.299, 10.493, 7.389], [10.545, 0.941, 12.836], [7.254, 1.001, 10.542], [6.518, 6.15, 10.787], [9.624, 7.906, 7.476], [1.326, 9.77, 10.584], [2.033, 8.354, 10.608], [8.053, 2.196, 11.298], [5.004, 9.984, 10.181], [0.422, 7.996, 5.11], [2.433, 0.367, 10.103], [9.982, 3.344, 14.582], [5.324, 6.302, 9.757], [3.931, 3.467, 7.02], [6.352, 2.299, 7.12], [4.395, 0.877, 6.209], [0.125, 0.099, 5.052], [2.744, 9.601, 5.259], [7.045, 9.529, 14.829], [5.516, 2.597, 12.911], [9.46, 7.758, 5.84], [10.417, 6.542, 13.761], [7.792, 2.586, 6.466], [8.871, 6.288, 5.62], [5.611, 7.535, 13.433], [9.508, 1.698, 11.772], [2.277, 6.486, 15.222], [8.246, 1.367, 5.477], [5.983, 0.228, 11.237], [8.867, 2.793, 7.678], [5.044, 2.118, 14.337], [2.251, 5.004, 8.551], [7.91, 5.144, 8.001], [8.805, 6.527, 14.117], [3.472, 9.816, 8.032], [0.079, 9.64, 9.49], [2.057, 2.813, 17.55], [5.554, 6.825, 15.959], [1.704, 9.826, 22.912], [9.428, 9.108, 16.874], [0.581, 2.755, 18.954], [9.1, 1.286, 17.185], [5.902, 2.943, 18.735], [6.946, 6.327, 22.915], [7.476, 1.686, 15.413], [3.59, 4.52, 17.138], [2.018, 8.075, 21.095], [9.762, 9.83, 22.862], [9.758, 6.335, 22.869], [8.5, 6.664, 15.666], [2.079, 3.059, 15.48], [5.799, 1.078, 22.483], [4.549, 4.585, 20.902], [8.391, 6.331, 21.393], [8.617, 9.891, 19.315], [4.124, 7.812, 15.076], [4.548, 1.078, 20.897], [7.274, 4.58, 21.099], [7.022, 5.72, 16.713], [7.273, 1.079, 21.099], [3.265, 6.125, 19.196], [4.504, 6.338, 22.86], [8.988, 6.345, 19.07], [1.328, 0.848, 17.395], [5.803, 4.579, 22.486], [4.738, 1.226, 18.693], [7.273, 8.079, 21.101], [4.704, 4.599, 18.869], [2.022, 1.078, 21.095], [9.801, 1.079, 20.909], [9.76, 2.829, 22.864], [6.947, 9.83, 22.915], [2.019, 4.582, 21.089], [3.136, 9.827, 21.379], [4.506, 9.83, 22.852], [10.118, 0.951, 18.862], [2.061, 9.529, 17.85], [0.556, 1.077, 22.49], [9.8, 4.582, 20.91], [5.798, 8.079, 22.487], [3.501, 10.04, 19.09], [0.557, 4.578, 22.49], [1.006, 7.65, 17.949], [0.554, 8.076, 22.493], [3.312, 8.086, 16.959], [1.703, 6.324, 22.913], [3.86, 1.749, 16.983], [1.703, 2.831, 22.906], [6.168, 5.868, 18.493], [3.332, 2.848, 19.24], [7.412, 2.469, 17.394], [3.139, 6.329, 21.382], [8.389, 9.829, 21.391], [4.506, 2.83, 22.851], [9.775, 4.417, 18.741], [6.947, 2.829, 22.91], [4.289, 9.659, 14.927], [0.666, 9.718, 19.249], [8.391, 2.829, 21.389], [9.69, 8.266, 18.711], [3.138, 2.831, 21.377], [6.229, 0.639, 17.503], [8.571, 2.732, 19.244], [9.801, 8.076, 20.909], [0.938, 4.784, 17.594], [2.319, 6.244, 17.426], [8.687, 10.491, 15.679], [4.548, 8.078, 20.899], [5.013, 4.091, 12.579], [5.255, 8.065, 18.69], [8.088, 3.39, 14.518], [6.28, 3.974, 16.065], [7.946, 5.258, 13.509], [5.067, 1.429, 11.844], [5.549, 0.53, 15.51], [8.516, 4.247, 17.179], [4.316, 3.287, 15.725], [0.142, 1.658, 9.339], [8.746, 6.309, 11.131], [1.238, 1.969, 13.197], [6.138, 5.729, 12.679], [3.056, 3.38, 11.683]]}, "run_times": ["melt and quench of 2 cells with the learned potential PET-MAD, 64 runs (158 atoms): 2,712 to 5,168 s each on 4 vCPUs (AMD EPYC, Intel Xeon).", "r²SCAN relaxation, 124 runs (158 atoms): 103 to 993 s each on 16 vCPUs (AMD EPYC, Intel Xeon).", "HSE06 single point, 3 runs (158 atoms): 887 to 1,082 s each on 16 vCPUs (Intel Xeon)."]}